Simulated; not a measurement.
{"formula": "La3Mg7Ga4", "space_group": "C2/m", "property": "orbital make-up of the electronic states", "method": {"name": "r²SCAN, with Löwdin's projections of the states", "program": "our DFT code", "known_error": "In our tests on 61 crystals, our DFT code and VASP agreed within 0.05 eV on a centre and 1 point on a share nine times in ten, but another choice of orbitals often changes a share by 10 to 60% of itself, and typically moves a centre by 0.1 eV, or by 0.3 for an early metal's d and 0.7 for a metal's p."}, "notes": ["Our DFT code projects the states on free atoms' orbitals, made orthogonal by Löwdin's method, and our own script averages over energy, so counts and shares are approximate.", "A shell's centre is the mean energy of the middle 80% of its filled states, over all its element's atoms, and its marks are the means around their 10% and 90% points. Its count includes its share of the bonds, so a formally empty shell has one too.", "Energies are from the Fermi level, and states are counted down to −12 eV, or −17 for La 5d, Ga 4s and Ga 4p. A shell may have gaps between its marks, so its centre is a mean and needn't be a level. Weight in a distant band can pull a mark far out, and the centre too.", "Densities of states are of both spins, and are converged to about 5%, except beside narrow peaks and in dips. Those at the Fermi level are averaged over about 0.1 eV, so beside a steep edge they take in its tail.", "The rest of the states lies in shells that aren't named, such as most elements' outer s, or in no orbital, as between the atoms. Most metals' empty p shells aren't projected on, so their neighbours' counts and shares take in part of that weight.", "The d shell of La is wide enough to take in part of the neighbours' states, so its weight in the filled states and at the Fermi level can be too high.", "The f shell of La is empty in the free atom, so its count is mixed in from other states, and its weight in the filled states and at the Fermi level depends much on the projection."], "structure": {"cell": {"a": 17.273, "b": 4.587, "c": 10.397, "beta": 125.7}, "sites": [["La", "2a", 0, 0, 0], ["La", "4i", 0.3015, 0, 0.2913], ["Mg", "2c", 0, 0, 0.5], ["Mg", "4i", 0.1637, 0, 0.4277], ["Mg", "4i", 0.3258, 0, 0.9822], ["Mg", "4i", 0.493, 0, 0.7016], ["Ga", "4i", 0.1248, 0, 0.8408], ["Ga", "4i", 0.347, 0, 0.7383]], "relaxed_in": "r²SCAN", "starting_structure": "a calculated one from the Alexandria database"}, "values": {"filled_shells": {"La 5d": {"electrons_per_atom": 2.5, "centre_eV": -1.6, "lower_mark_eV": -5.1, "upper_mark_eV": -0.3}, "La 4f": {"electrons_per_atom": 0.1, "centre_eV": -1.09, "lower_mark_eV": -3.3, "upper_mark_eV": -0.2}, "Ga 4s": {"electrons_per_atom": 1.4, "centre_eV": -6.16, "lower_mark_eV": -7.2, "upper_mark_eV": -2.8}, "Ga 4p": {"electrons_per_atom": 3.2, "centre_eV": -1.7, "lower_mark_eV": -3.7, "upper_mark_eV": -0.5}}, "states_at_the_fermi_level_per_eV_per_atom": 0.41, "mean_states_per_eV_per_atom_in_ranges_from_the_fermi_level": {"−1.5 to 0 eV": 0.64, "−0.3 to 0 eV": 0.46, "0 to 0.3 eV": 0.44, "0 to 1.5 eV": 0.47}, "shares_at_the_fermi_level_percent": {"La 5d": 44, "Ga 4p": 29, "La 4f": 4, "Ga 4s": 2, "the rest": 22}, "states_at_the_fermi_level_per_eV_per_atom_of_its_element": {"La 5d": 0.85, "La 4f": 0.075, "Ga 4s": 0.024, "Ga 4p": 0.42}}, "ground_state": {"method": "r²SCAN", "program": "our DFT code", "energy_above_hull_meV_per_atom": 19, "magnetic_order": "none"}, "notes_on_the_results": {"notes": ["Within 1.5 eV of the Fermi level the density of states, per eV and atom and averaged over about 0.1 eV, is highest (0.93) at −0.75 eV. It stays above half of that from −1.53 to −0.18 eV, which reaches beyond those 1.5 eV. Within 1.5 eV of the Fermi level it is lowest (0.38) at +0.65 eV."]}, "run_times": {"this_property": ["Our DFT code, r²SCAN single point with density of states (14 atoms, 9×9×9 k-mesh, 16×16×16 k-mesh for the density of states): 3.5 min on 16 vCPUs (AMD EPYC)."]}}